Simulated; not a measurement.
{"formula": "Ca5Al2Si2N8", "space_group": "Pbcn", "property": "dielectric response", "method": {"name": "r²SCAN perturbation theory, at 0 K", "program": "dft", "known_error": "In our tests against measurements, in r²SCAN, electronic permittivities of main-group and closed-shell compounds were typically 4% too high (65 crystals), and static ones under 20 were 4% off (85, mostly measured at room temperature)."}, "notes": ["The indices and the reflectance, at normal incidence, hold well below the gap and above the vibrations, and the polarisability is by Clausius and Mossotti's relation. A single permittivity is a mean over directions, and the single index and the reflectance follow from the mean electronic permittivity. The principal indices are listed lowest first, and the birefringence is their spread.", "Tensors have x along a and y in the plane of a and b, and a Born tensor is that of the atom at its site's listed position, with a row for each direction of the field. An element's sites are numbered in the structure's order.", "The listed frequencies are harmonic, at Γ and transverse, with each degenerate set given once. Stability away from Γ wasn't calculated.", "The remaining notes are on the crystal's structure and ground state.", "The gap in r²SCAN is typically 20 to 30% too narrow, by our tests."], "caution": "Some of these results are doubtful; see the notes after them.", "values": {"static_permittivity": 16.2, "electronic_permittivity": 4.77, "ionic_permittivity": 11.4, "refractive_index": 2.18, "principal_refractive_indices": [2.169, 2.181, 2.204], "birefringence": 0.036, "reflectance_below_the_gap": 0.138, "electronic_polarisability_Å3_per_formula_unit": 29.1, "static_permittivity_tensor": [[16.9, 0, 0], [0, 15.3, 0], [0, 0, 16.4]], "electronic_permittivity_tensor": [[4.7, 0, 0], [0, 4.86, 0], [0, 0, 4.76]], "born_charges_e": [{"site": "Ca1", "mean": 2.38, "tensor": [[2.37, 0, 0.1], [0, 2.38, 0], [0.14, 0, 2.39]]}, {"site": "Ca2", "mean": 2.36, "tensor": [[2.35, -0.09, -0.03], [-0.03, 2.26, -0.13], [-0.05, -0.04, 2.48]]}, {"site": "Ca3", "mean": 2.37, "tensor": [[2.46, -0.07, 0.11], [0.03, 2.38, -0.02], [0.05, -0.06, 2.26]]}, {"site": "Al", "mean": 2.45, "tensor": [[2.61, -0.1, 0.08], [-0.11, 2.62, 0.01], [0.04, 0.01, 2.11]]}, {"site": "Si", "mean": 2.73, "tensor": [[2.07, -0.31, -0.16], [-0.27, 2.95, 0.21], [-0.07, 0.2, 3.16]]}, {"site": "N1", "mean": -2.81, "tensor": [[-2.57, 0.07, -0.03], [0.03, -2.46, -0.34], [-0.06, -0.27, -3.39]]}, {"site": "N2", "mean": -2.81, "tensor": [[-2.42, 0.18, 0.06], [0.21, -3.47, -0.15], [0.06, -0.19, -2.55]]}, {"site": "N3", "mean": -2.71, "tensor": [[-3.02, -0.02, 0.16], [0.11, -2.28, 0.28], [0.04, 0.43, -2.84]]}, {"site": "N4", "mean": -2.76, "tensor": [[-2.66, 0.44, -0.06], [0.42, -3.19, 0.04], [-0.09, 0, -2.43]]}], "infrared_active_frequencies_cm-1": [96, 107, 117, 139, 143, 148, 151, 153, 165, 170, 174, 175, 183, 186, 191, 192, 200, 201, 221, 223, 237, 241, 243, 245, 253, 261, 270, 270, 273, 276, 279, 293, 306, 308, 329, 331, 343, 344, 349, 385, 392, 393, 412, 434, 439, 444, 447, 448, 451, 470, 506, 524, 540, 558, 584, 584, 604, 620, 655, 673, 714, 745, 784, 819, 820, 827, 829, 850, 850, 869, 872, 891, 895, 937], "permittivity_that_each_adds": [0.19, 1.06, 0.01, 0.0, 1.23, 0.0, 0.07, 0.04, 1.27, 0.03, 0.04, 0.04, 0.62, 0.02, 0.0, 0.26, 0.0, 0.02, 1.5, 0.01, 0.37, 0.0, 0.07, 0.08, 0.0, 0.12, 0.31, 0.0, 0.1, 0.41, 0.01, 0.18, 0.01, 0.01, 0.03, 0.82, 0.01, 0.01, 0.0, 0.14, 0.12, 0.0, 0.0, 0.17, 0.01, 0.4, 0.0, 0.02, 0.0, 0.13, 0.0, 0.11, 0.0, 0.04, 0.05, 0.11, 0.03, 0.04, 0.0, 0.12, 0.18, 0.04, 0.15, 0.01, 0.03, 0.0, 0.11, 0.2, 0.0, 0.0, 0.06, 0.0, 0.16, 0.01], "other_optical_frequencies_cm-1": [91, 97, 105, 110, 115, 119, 133, 136, 137, 139, 140, 152, 157, 164, 165, 167, 173, 181, 186, 188, 189, 191, 191, 197, 201, 205, 212, 215, 216, 222, 225, 227, 227, 240, 243, 245, 252, 252, 266, 267, 271, 275, 276, 280, 284, 286, 292, 299, 302, 304, 304, 304, 308, 314, 318, 321, 325, 330, 337, 343, 343, 346, 354, 358, 374, 385, 390, 394, 396, 403, 407, 416, 417, 422, 425, 440, 444, 447, 451, 456, 456, 469, 480, 491, 494, 514, 525, 534, 542, 544, 560, 564, 565, 566, 574, 575, 579, 601, 605, 606, 607, 620, 645, 646, 656, 675, 696, 783, 801, 803, 803, 804, 850, 850, 852, 864, 869, 873, 878, 878, 899, 911, 912, 915, 938, 948, 948], "highest_polar_longitudinal_frequency_cm-1": 992}, "structure": {"cell": {"a": 9.225, "b": 6.141, "c": 15.448}, "sites": [["Ca", "4c", 0, 0.1384, 0.25], ["Ca", "8d", 0.141, 0.1259, 0.5748], ["Ca", "8d", 0.1976, 0.1698, 0.8964], ["Al", "8d", 0.1451, 0.411, 0.737], ["Si", "8d", 0.0065, 0.4064, 0.4294], ["N", "8d", 0.0188, 0.4275, 0.8385], ["N", "8d", 0.0466, 0.1409, 0.4097], ["N", "8d", 0.1409, 0.4858, 0.0052], ["N", "8d", 0.2242, 0.1362, 0.7328]], "relaxed_in": "r²SCAN", "starting_structure": "a calculated one from the Materials Project"}, "ground_state": {"method": "r²SCAN", "program": "dft", "energy_above_hull_meV_per_atom": 0, "magnetic_order": "none"}, "notes_on_the_results": {"notes": ["The k-mesh may be coarse for the vibrations. It wasn't refined further, since a small error in their forces would change the static permittivity by under 4%.", "Of the 11.4 that the ions add to the mean permittivity, 1.50 comes from the vibration at 221 cm⁻¹ (kinetic energy 63% Ca and 22% N), 1.27 from that at 165 cm⁻¹ (45% Ca, 31% N and 19% Al) and 1.23 from that at 143 cm⁻¹ (86% Ca and 11% N). The lowest vibration that adds 0.1 or more is at 96 cm⁻¹ (58% Ca, 25% N and 16% Si), and adds 0.19. The polar vibrations' mean frequency, weighted by what each adds and taken over inverse squares, is 186 cm⁻¹.", "The lowest optical vibration's kinetic energy is 44% Ca, 27% Al and 26% N, and the highest one's 83% N and 12% Si.", "The structure's symmetry forbids piezoelectricity."]}, "run_times": {"this_property": ["r²SCAN DFPT Γ-point phonons, permittivity and Born charges with their ground state (68 atoms, 12 k-points, further k-points of its own for the field's response): 4.5 min on 16 vCPUs (Intel Xeon)."]}}